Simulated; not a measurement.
{"formula": "CaInTaO5", "space_group": "C2/c", "property": "band gap", "method": {"name": "HSE06, without phonons or spin–orbit coupling, but for the values that name the coupling", "program": "dft"}, "notes": ["HSE06's band edges were sought on its k-mesh, at points where the ground state's bands lie at or near their edges, and where its own levels pointed to a narrower gap. So a place that symmetry doesn't fix is usually taken from those bands, and is only rough.", "The change that spin–orbit coupling makes to the gap is from HSE06 made self-consistent with it.", "Coordinates of k are in the reciprocal axes of the conventional cell."], "caution": "The crystal's structure or ground state is in some doubt; see the notes after the results.", "values": {"band_gap_eV": 4.31, "gap_type": "indirect", "valence_top_at": "near k = (0.52, 0.07, −0.04)", "conduction_bottom_at": "Γ", "least_direct_gap_eV": 4.55, "least_direct_gap_at": "Γ", "band_gap_with_spin_orbit_eV": 4.31, "least_direct_gap_with_spin_orbit_eV": 4.56}, "structure": {"cell": {"a": 7.721, "b": 9.151, "c": 7.776, "beta": 118.78}, "sites": [["Ca", "4e", 0, 0.3053, 0.25], ["In", "4e", 0, 0.6631, 0.25], ["Ta", "4a", 0, 0, 0], ["O", "4e", 0, 0.0415, 0.25], ["O", "8f", 0.0147, 0.2172, 0.5367], ["O", "8f", 0.2091, 0.4977, 0.8631]], "relaxed_in": "r²SCAN", "starting_structure": "a calculated one from the Open Quantum Materials Database"}, "ground_state": {"method": "r²SCAN", "program": "dft", "energy_above_hull_meV_per_atom": 126, "band_gap_eV": 3.2, "band_gap_with_spin_orbit_eV": 3.2, "magnetic_order": "none"}, "notes_on_the_results": {"notes": ["The remaining notes are on the crystal's structure and ground state.", "The crystal's relaxation moved far from the starting structure."], "on_the_method": {"known_error": "In our tests on 35 oxides of early transition metals to which it gave over 4 eV, HSE06's gap was always wider than the measured one, mostly an edge of absorption, by 1.0 eV on average."}}, "run_times": {"this_property": ["HSE06 single point with band energies, 2 runs (16 atoms): 11 s (20 k-points, bands at 1 k-point) and 18 s (24 k-points, bands at 3 k-points) on 16 vCPUs (AMD EPYC).", "HSE06+SOC single point with band energies (16 atoms, 20 k-points, bands at 1 k-point): 59 s on 16 vCPUs (AMD EPYC).", "Together these used 23 vCPU-minutes."]}}